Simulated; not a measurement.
{"property": "core-level binding energies and their shifts (XPS)", "surface": "bare Rh(111)", "species": "H2Se (hydrogen selenide), after a reaction on the surface. It is split into Se (bonded to the surface's Rh) and 2 × H (bonded to the surface's Rh). Within the adsorbate 2 Se–H bonds opened.", "structure_from": "r²SCAN+rVV10 in our DFT code relaxed it, after a search with a learned potential. That search was for the whole adsorbate and met this product on the way, so other products may lie lower, and the barrier to it wasn't calculated. In that functional it lies at -4.06 eV from the clean slab and the free adsorbate.", "series": ["Core levels of the products of the adsorption of the hydrides of Ge, As, Se and Br on bare Rh(111), changing the element", "Core levels of the products of the adsorption of the hydrides of group 16 on bare Rh(111), changing the element", "Core levels of the products of the adsorption of H2Se on the close-packed faces of bare metals, changing the metal"], "slab": "The slab was cut from the bulk crystal, with 4 atomic layers. The lowest 2 are held at the bulk's places. Here its cell has 64 Rh, Se and 2 H in all, on 0.99 nm², which makes 1.01 of the added species per nm².", "definition": "A binding energy is the energy that takes one electron out of that atom's core shell, with the other electrons relaxed and the nuclei held, as in the main line of an X-ray photoelectron spectrum (XPS). It counts from the Fermi level. For a shift from a gas, the clean face's work function is added. A shift is this line less the other, so that a positive one is a higher binding energy. Its initial-state part is the change in the depth of the shell's Kohn–Sham level without a hole, and its final-state part is the rest, which is negative where the hole is better screened. Satellites, multiplets and vibrations are left out.", "method": "Plane-wave PAW DFT in VASP 6.6.1, in r²SCAN, RPBE and PBEsol, all on that one structure, with a cutoff of 450 eV, real-space projectors, Gaussian smearing of 0.15 eV, a Γ-centred 3×3 mesh, and the Coulomb kernel cut off across the vacuum. The PAW files are Rh, Se_GW and H. Each energy is the difference of two self-consistent total energies, with and without the hole (ΔSCF). The hole is spherical and has no spin, and the rest of the core is frozen. The runs have no spin. The electron goes to the Fermi level. Our own classical correction, for a charge and its mirror image with the calculated dipole, takes out the repulsion of the hole's periodic images. Charges are Bader's, from critic2, and count the hole's own. They're only a rough guide to a shift, since a hole makes its atom's basin swell, and the border between two atoms of one element moves easily. So a species' gain of Bader electrons overstates what the hole draws from the slab, most of all where its atom is bonded to the surface. A bond here is a distance within about 0.4 Å of the sum of two covalent radii.", "scale": "The calculation gives only differences, so each functional is made to match one measured line of each element, which no shift depends on: Se 3d5/2 at 53.1 eV from the Fermi level in 2H-NbSe₂ (as given by Merentsov et al., 2023); Rh 3d5/2 at 307.2 eV from the Fermi level in rhodium (as given by the X-Ray Data Booklet).", "known_errors": "Our lab check was on faces of metals, clean and with atoms or small molecules. r²SCAN missed 19 measured shifts of the substrate's own top atoms by 0.07 eV on average, or 20% of their mean size (RPBE by 0.06 eV and PBEsol by 0.06 eV), and by 0.1 at most, and had the right sign in 15 of the 15 of 0.2 eV or more. It missed 34 binding energies by 0.20 eV on average, or 0.05% (RPBE by 0.26 eV and PBEsol by 0.27 eV), and by 0.7 at most. In a change of those from one species or surface to another it missed by 0.29 eV, or 23% of the changes' mean size. That met our own marks. It had no case like this one, with such a species on this sort of substrate, so these values' errors may be larger. The scale of Se is set in a metallic crystal, and carries over to other materials less well. On such scales r²SCAN's binding energies of gases were off from measurements by -0.1 to +0.1 eV for Sn, -1.2 to -0.3 eV for Ti, -1.1 to -0.3 eV for Cr, +0.3 to +0.4 eV for Fe and +0.2 to +0.9 eV for Co (at most 0.3%), and no other element was tested. A distance between such a line and another element's has that error too, and shifts between like compounds should be surer. On the molecules by which we chose the PAW files, r²SCAN's shifts differed on average from those of all-electron PySCF, whose whole core relaxes, by 0.03 eV for Se (2%; 2 molecules; 0.03 eV in the final-state part alone). No all-electron calculation has tested the frozen core of Rh. In tests on Al, Cu or Ru, a line moved by 0.02 eV on average and 0.07 at most with the holes twice as far apart, at the same coverage (6 holes, in PBEsol); by 0.01 eV on average and 0.02 at most with a finer k-mesh (6 holes, in PBEsol); by 0.04 eV on average and 0.14 at most with a cutoff of 600 eV and exact projectors (6 holes, in r²SCAN). At the top of a tall species the holes' distance moved one by 0.11 eV. No thicker slab of a metal was tested. No shift of a surface species from a free molecule was checked against measurements, and such a one also has the error of the face's vacuum level. The lines are for this coverage, and include the field of the species in the other cells. In three PBEsol tests outside metals, a quarter of the coverage moved a line by 0.14 to 0.37 eV, or 14 to 27% of the species' change to the vacuum level. A line also depends on its structure: bonds 0.02 Å shorter moved one molecule's Hf 4f by 0.22 eV.", "substrate": {"about": "Its own lines are of a hole in a supercell of 64 atoms of the bulk crystal, at the slab's calculated lattice. The scales' crystals have lattices of their own, so even a pure metal's line can differ a little from the one that sets its scale.", "binding_energy_eV": {"Rh 3d5/2": {"r²SCAN": 307.22, "RPBE": 307.22, "PBEsol": 307.22}}, "clean_face's_work_function_eV": {"r²SCAN": 5.14, "RPBE": 4.97, "PBEsol": 5.29}, "work_function_with_the_species_in_r²SCAN_eV": 5.1}, "lines": [{"line": "Se 3d5/2", "atom": "Se1", "which_is": "Se, bonded to 3 Rh of the surface", "atoms_like_it_with_itself": 1, "bond_lengths_ang": {"surface Rh": [2.36, 2.39, 2.39]}, "height_over_the_clean_face's_outermost_heavy_atom_ang": 1.9, "binding_energy_eV": {"r²SCAN": 54.03, "RPBE": 53.99, "PBEsol": 53.98}, "shifts": [{"from": "free H2Se's Se bonded to 2 H", "eV": {"r²SCAN": -3.31, "RPBE": -3.31, "PBEsol": -2.95}, "initial-state_part_in_r²SCAN_eV": 1.14, "final-state_part_in_r²SCAN_eV": -4.45}], "in_r²SCAN": {"bader_charge_without_and_with_the_hole_e": [-0.07, -0.17], "species'_gain_of_bader_electrons_with_the_hole": 1.1, "correction_for_the_hole's_images_already_included_eV": 0.0}}, {"line": "Rh 3d5/2", "atom": "Rh2", "which_is": "surface Rh bonded to H and 9 Rh, and to Se of the species", "atoms_like_it_with_itself": 2, "bond_lengths_ang": {"H": [1.82], "Rh": "2.70 to 2.75", "species Se": [2.39]}, "height_over_the_clean_face's_outermost_heavy_atom_ang": 0.1, "binding_energy_eV": {"r²SCAN": 307.08, "RPBE": 307.07, "PBEsol": 307.04}, "shifts": [{"from": "the substrate's own line", "eV": {"r²SCAN": -0.14, "RPBE": -0.15, "PBEsol": -0.17}, "initial-state_part_in_r²SCAN_eV": -0.3, "final-state_part_in_r²SCAN_eV": 0.16}], "in_r²SCAN": {"bader_charge_without_and_with_the_hole_e": [0.02, -0.1], "correction_for_the_hole's_images_already_included_eV": 0.0}}, {"line": "Rh 3d5/2", "atom": "Rh3", "which_is": "surface Rh bonded to H and 9 Rh", "atoms_like_it_with_itself": 4, "bond_lengths_ang": {"H": [1.84], "Rh": "2.63 to 2.74"}, "height_over_the_clean_face's_outermost_heavy_atom_ang": 0.0, "binding_energy_eV": {"r²SCAN": 306.82, "RPBE": 306.81, "PBEsol": 306.8}, "shifts": [{"from": "the substrate's own line", "eV": {"r²SCAN": -0.4, "RPBE": -0.41, "PBEsol": -0.41}, "initial-state_part_in_r²SCAN_eV": -0.45, "final-state_part_in_r²SCAN_eV": 0.05}], "in_r²SCAN": {"bader_charge_without_and_with_the_hole_e": [0.0, -0.12], "correction_for_the_hole's_images_already_included_eV": 0.0}}, {"line": "Rh 3d5/2", "atom": "Rh4", "which_is": "surface Rh bonded to 9 Rh, and to Se of the species", "atoms_like_it_with_itself": 1, "bond_lengths_ang": {"Rh": "2.63 to 2.74", "species Se": [2.36]}, "height_over_the_clean_face's_outermost_heavy_atom_ang": 0.1, "binding_energy_eV": {"r²SCAN": 307.09, "RPBE": 307.07, "PBEsol": 307.05}, "shifts": [{"from": "the substrate's own line", "eV": {"r²SCAN": -0.13, "RPBE": -0.15, "PBEsol": -0.16}, "initial-state_part_in_r²SCAN_eV": -0.28, "final-state_part_in_r²SCAN_eV": 0.15}], "in_r²SCAN": {"bader_charge_without_and_with_the_hole_e": [-0.03, -0.15], "correction_for_the_hole's_images_already_included_eV": 0.0}}], "agreement_of_the_functionals": {"shifts_whose_sign_they_agree_on": 4, "shifts_whose_sign_they_disagree_on": 0, "their_mean_span": "0.11 eV, or 11% of the shifts' mean size"}, "clean_face's_top_atoms'_binding_energies_in_r²SCAN_eV": ["Rh bonded to 9 Rh, 0.0 Å deep: 306.79", "Rh bonded to 12 Rh, 2.2 Å deep: 307.41"], "structure": {"about": "In Å, with z along the outward normal. The atoms with lines are numbered, and the rest of the species and the slab's nearest atoms follow.", "cell_ang": [[10.714, 0.0, 0.0], [-5.357, 9.279, 0.0], [0.0, 0.0, 19.0]], "atoms": ["Se1 0.00 0.00 0.00", "Rh2 -1.43 -0.74 -1.76", "Rh3 3.90 -5.34 -1.85", "Rh4 1.31 -0.76 -1.81", "H -2.81 -1.52 -0.87", "H 5.27 -6.09 -0.87", "Rh -0.08 1.61 -1.76", "Rh 2.61 -3.05 -1.88", "Rh 3.94 -0.73 -1.88", "Rh 2.60 -4.59 -4.03", "Rh 1.25 -5.37 -1.88", "Rh 5.26 -3.04 -1.87", "Rh 3.95 -6.92 -4.01", "Rh 1.26 -2.27 -4.02", "Rh 2.59 0.04 -4.02", "Rh 5.28 -4.60 -4.02", "Rh 2.55 -7.66 -1.87", "Rh -2.77 -3.08 -1.85", "Rh 2.64 1.60 -1.88", "Rh -4.14 -0.71 -1.85", "Rh -0.07 -3.09 -1.88", "Rh -2.74 0.04 -4.01", "Rh -1.42 -2.26 -4.01", "Rh -0.08 0.05 -4.02", "Rh 6.64 -5.34 -1.85"]}, "run_times": ["the ground state of a slab in VASP, in PBEsol and then RPBE and then r²SCAN (67 atoms): 1,623 s on 16 vCPUs (AMD EPYC).", "a core hole of a slab in VASP, in PBEsol and then RPBE and then r²SCAN, 4 runs (67 atoms): 1,322 to 1,674 s each on 16 vCPUs (AMD EPYC, Intel Xeon)."]}